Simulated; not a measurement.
{"formula": "Cs3KAs2O5", "space_group": "Cm", "property": "relaxed structure and formation energy", "method": {"name": "r²SCAN", "program": "dft", "known_error": "On oxides and halides in our tests, it missed measured formation enthalpies by 0.07 eV per atom and volumes by 1% on average. Its competing phases and elements may have used any of our builds. Put on one zero, their energies agreed within 0.13 meV per atom in nine of ten, but about one magnetic run in fifty ended in another state."}, "notes": ["A learned potential took the relaxation's first steps, and DFT finished it. No distortion of lower symmetry was looked for, except any that an order of spins or orbitals brings, so the crystal may be unstable against one.", "The hull is built from a list of measured and predicted phases of these elements, in the same method. Most of those were relaxed by a learned potential and then loosely by DFT, which in a few left the potential's cell as it was.", "A label such as Cs1 counts that element's sites, in the structure's order.", "The formation energy is relative to bcc Cs, bcc K, black As (not its usual form) and O₂ molecules.", "Our list of phases has no other structure of this formula, so none was compared.", "The gap in r²SCAN is typically 20 to 30% too narrow, by our tests."], "values": {"formation_energy_eV_per_atom": -1.684, "energy_above_hull_meV_per_atom": 57, "cohesive_energy_eV_per_atom": 3.76, "band_gap_eV": 3.03, "gap_is_direct": true, "least_direct_gap_eV": 3.03, "density_g_per_cm3": 4.16, "volume_Å3_per_atom": 24.25, "magnetic_order": "none", "dimensions_of_bonding": 3, "is_polar": true, "nearest_neighbours_Å": {"As–O": 1.73, "K–O": 2.66, "Cs–O": 3.04}, "neighbours": {"Cs1": "7 O (6 at 3.12 to 3.21 and 1 at 3.67 Å), 5 As at 3.62 to 4.02 Å, 3 K (2 at 3.84 and 1 at 3.97 Å) and 1 Cs at 3.99 Å", "Cs2": "6 O (2 at 3.05, 2 at 3.06 and 2 at 3.26 Å), 5 As (2 at 3.72, 2 at 3.76 and 1 at 4.32 Å), 2 K at 3.83 and 3.88 Å and 2 Cs at 3.99 and 4.09 Å [1 more As at 4.51 Å]", "Cs3": "7 O at 3.04 to 3.22 Å", "K": "4 O (2 at 2.66 and 2 at 2.71 Å) [KO₄ square]", "As1": "3 O (2 at 1.73 and 1 at 1.86 Å) [AsO₃ trigonal pyramid]", "As2": "3 O (2 at 1.73 and 1 at 1.90 Å) and 8 Cs at 3.56 to 4.32 Å", "O1": "2 As at 1.86 and 1.90 Å (160° apart) and 4 Cs (1 at 3.04, 2 at 3.26 and 1 at 3.67 Å)", "O2 and O3": "1 As at 1.73 Å, 1 K at 2.66 to 2.71 Å and 4 Cs at 3.05 to 3.22 Å"}, "lowest_mixture_of_other_formulas": [{"formula": "Cs2KAsO4", "space_group": "P2_1/m", "share_of_atoms": 0.727, "formation_energy_eV_per_atom": -1.874, "structure_is_by_analogy": true}, {"formula": "Cs3AsO4", "space_group": "Pnma", "share_of_atoms": 0.182, "formation_energy_eV_per_atom": -1.858, "structure_is_from": "the Materials Project"}, {"formula": "Cs3As11", "space_group": "C2/c", "share_of_atoms": 0.053, "formation_energy_eV_per_atom": -0.385, "structure_is_from": "the Materials Project"}, {"formula": "Cs3As7", "space_group": "P4_1", "share_of_atoms": 0.038, "formation_energy_eV_per_atom": -0.508, "structure_is_by_analogy": true}], "energy_above_that_mixture_meV_per_atom": 57}, "structure": {"cell": {"a": 10.761, "b": 6.5, "c": 7.704, "beta": 98.03}, "sites": [["Cs", "2a", 0, 0, 0], ["Cs", "2a", 0.3171, 0, 0.337], ["Cs", "2a", 0.6535, 0, 0.6591], ["K", "2a", 0.3338, 0, 0.837], ["As", "2a", 0.6921, 0, 0.1379], ["As", "2a", 0.9516, 0, 0.5079], ["O", "2a", 0.8, 0, 0.3491], ["O", "4b", 0.2434, 0.29, 0.0292], ["O", "4b", 0.4222, 0.2909, 0.6346]], "relaxed_in": "r²SCAN", "before_relaxation": {"source": "a calculated one from the Open Quantum Materials Database", "space_group": "Cm", "cell": {"a": 10.44, "b": 6.525, "c": 7.727, "beta": 96.4}, "sites": [["Cs", "2a", 0, 0, 0], ["Cs", "2a", 0.3249, 0, 0.3379], ["Cs", "2a", 0.6577, 0, 0.6733], ["K", "2a", 0.3309, 0, 0.8367], ["As", "2a", 0.6857, 0, 0.1484], ["As", "2a", 0.9589, 0, 0.5051], ["O", "2a", 0.7966, 0, 0.3584], ["O", "4b", 0.2404, 0.2871, 0.037], ["O", "4b", 0.4308, 0.2885, 0.6365]]}}, "notes_on_the_results": {"notes": ["Through its 3 O, each As shares a corner with 1 As (As–O–As 160°). That count leaves out Cs and K.", "The Cs₃As₇ in the mixture lies 5 meV per atom below a measured form, which is in space group Pbca (COD 7222739).", "No moments survive from a start with parallel spins.", "The band gap is direct, at Γ."]}, "run_times": {"relaxation_and_ground_state": ["The learned potential PET-MAD, first guess at the structure, which DFT may not use (11 atoms): 11 s on 4 vCPUs (Intel Xeon).", "r²SCAN single point, 2 runs (11 atoms): 10 s (36 k-points, spin-polarised) and 13 s (144 k-points) on 4 vCPUs (AMD EPYC).", "r²SCAN relaxation (11 atoms, 36 k-points, 6 steps): 9 s on 4 vCPUs (AMD EPYC).", "r²SCAN single point with band energies (11 atoms, 36 k-points, bands at 77 k-points): 8 s on 16 vCPUs (AMD EPYC).", "r²SCAN single point with band energies (11 atoms, 36 k-points, bands at 5 k-points): 7 s on 4 vCPUs (AMD EPYC).", "Together these used 5.5 vCPU-minutes."]}}